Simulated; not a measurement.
{"formula": "Pb7SnTe8", "space_group": "Fm-3m", "property": "Seebeck coefficient against doping and temperature", "of": {"carriers": "holes"}, "method": {"name": "Boltzmann equation at a constant relaxation time, on r²SCAN's bands with spin–orbit coupling and without rVV10", "program": "The DFT code and BoltzTraP2 26.3.1", "known_error": "In our tests on six undoped semimetals at 300 K, it had the wrong sign in four, and missed the measured coefficients by 9 to 177 μV/K. In later tests with the DFT code on ScAs and WSi₂, whose bands overlap by over 1 eV, it had the right signs, and missed their small coefficients by up to 7 μV/K. In our tests on 18 doped crystals with gaps under 1 eV in r²SCAN, it missed 76 measured coefficients by 24 μV/K in the median, and nine in ten by under 100."}, "notes": ["Each mass is that of one parabolic band with as many holes and the same conductivity or Seebeck coefficient. Those are of the holes alone, and count the undoped crystal's own among them.", "While one sign of carrier conducts, the coefficient depends on how the relaxation time changes with energy, and not on its length. The second set of values has scattering in proportion to the density of states, which in doped crystals missed measurements by more, nearly always falling short, and sometimes had the wrong sign. Among undoped semimetals it had the measured sign in CoSi, NbP, NbAs, TaAs and ScAs, but on r²SCAN's bands not in Fe₂VAl.", "The highest power factor is sought among the dopings of 10¹⁷ to 10²¹ per cm³ that give the coefficient the carriers' own sign, and leave the Fermi level within 0.5 eV of the overlap.", "Doping only moves the Fermi level in the static crystal's bands, which is crude at 10²¹ per cm³. Phonon drag and polarons are left out, and whether the crystal can be so doped or so heated isn't calculated.", "The remaining notes are on the crystal's structure and ground state.", "Without spin–orbit coupling, the gap in r²SCAN+rVV10 of a compound of Pb, Bi or Po can be far wider than the real one, as it is in PbTe and Bi₂Te₃.", "With spin–orbit coupling a gap in r²SCAN+rVV10 is usually too narrow, so it needn't be nearer the real one than the gap without."], "caution": "Some of these results are doubtful; see the notes after them.", "values": {"net_doping_per_cm3": [1e+18, 1e+19, 1e+20, 1e+21], "seebeck_coefficient_microvolt_per_K": {"300 K": [-19, 76, 142, 41], "600 K": [-35, 85, 209, 76], "900 K": [-29, 15, 210, 106]}, "seebeck_coefficient_with_scattering_by_density_of_states_microvolt_per_K": {"300 K": [-23, -4, -27, 12], "600 K": [-32, -29, -29, 5], "900 K": [-40, -41, -40, -14]}, "conductivity_over_relaxation_time_1e18_per_ohm_m_s": {"300 K": [1.1, 1.9, 13, 98], "600 K": [2.7, 2.8, 12, 81], "900 K": [6.1, 5.9, 11, 67]}, "undoped_seebeck_coefficient_microvolt_per_K": {"300 K": -54, "600 K": -48, "900 K": -34}, "undoped_seebeck_coefficient_with_scattering_by_density_of_states_microvolt_per_K": {"300 K": -22, "600 K": -33, "900 K": -40}, "undoped_conductivity_over_relaxation_time_1e18_per_ohm_m_s": {"300 K": 1.1, "600 K": 2.8, "900 K": 6.2}, "undoped_carriers_of_each_sign_per_cm3": {"300 K": 1.6e+18, "600 K": 6e+18, "900 K": 1.9e+19}, "fermi_level_below_the_valence_band_top_eV": {"300 K": [0.0, 0.07, 0.23, 0.38], "600 K": [-0.01, 0.03, 0.17, 0.36], "900 K": [-0.04, -0.02, 0.1, 0.33]}, "conductivity_mass_in_electron_masses": {"300 K": [0.12, 0.15, 0.22, 0.29], "600 K": [0.18, 0.2, 0.25, 0.35], "900 K": [0.27, 0.27, 0.3, 0.42]}, "seebeck_mass_in_electron_masses": {"300 K": [0.15, 0.15, 1.2, 1.4], "600 K": [0.38, 0.45, 1.2, 1.3], "900 K": [0.89, 0.92, 1.2, 1.3]}, "highest_power_factor_over_relaxation_time_1e10_W_per_m_K2_s": {"300 K": 51, "600 K": 81, "900 K": 95}, "doping_at_that_power_factor_per_cm3": {"300 K": 3e+20, "600 K": 4e+20, "900 K": 5e+20}, "seebeck_coefficient_at_that_power_factor_microvolt_per_K": {"300 K": 113, "600 K": 150, "900 K": 160}, "overlap_of_these_bands_eV": 0.05}, "structure": {"cell": {"a": 12.943}, "sites": [["Pb", "4a", 0, 0, 0], ["Pb", "24d", 0, 0.25, 0.25], ["Sn", "4b", 0.5, 0.5, 0.5], ["Te", "8c", 0.25, 0.25, 0.25], ["Te", "24e", 0.2527, 0, 0]], "relaxed_in": "r²SCAN+rVV10", "starting_structure": "an ordered model of a disordered alloy, made by putting other elements into a structure from the Materials Project or the Crystallography Open Database and relaxing it with the learned potential PET-OMat"}, "ground_state": {"method": "r²SCAN+rVV10", "program": "dft", "energy_above_hull_meV_per_atom": 2, "magnetic_order": "none"}, "notes_on_the_results": {"notes": ["The undoped crystal's own electrons and holes change the coefficient by 10 μV/K or more up to 10¹⁹ per cm³ at 300 K, up to 10¹⁹ at 600 K and up to 10²⁰ at 900 K, and the second set's often at heavier doping and lower temperature too. Those values, of which some even have their sign reversed, hang on the overlap, and on giving electrons and holes the same relaxation time. r²SCAN can close a real gap. HSE06 gives these bands no gap.", "The bands have an overlap of 0.05 eV, against a gap of 0.62 eV without spin–orbit coupling. A narrow gap or an overlap can change much with the method, and these results with it.", "Within 0.3 eV of their top, the valence bands have maxima at a point near k = (0.07, 0, 0) (one valley), at Γ (one valley, shared by 3 bands, 0.14 eV lower) and at a point near k = (0.98, 0.25, 0.25) (12 valleys, 0.25 eV lower). Here k is in the reciprocal axes of the conventional cell. Valleys with a barrier of under 15 meV between them count as one. Where two bands cross, the interpolation can make the crossing look like a valley.", "The sums count the calculated bands' states within 1.2 eV of the band edges, with BoltzTraP2's limit on the Fermi function's argument (fd._FD_XMAX) set to 60. For the second set, our script finds the mean squared velocity at each energy in bins of 0.005 meV, on up to eight randomly shifted k-meshes.", "BoltzTraP2 interpolated the bands from 82 k-points that symmetry leaves distinct, and misses further points near the edges by about 6 meV. As a check, the sums were repeated with those further points in the interpolation, and on a coarser mesh of the interpolated bands, each time with other random shifts. That changes the given tables of Seebeck coefficients and conductivities by 6% or less, with a coefficient's size taken as at least 86 μV/K and at most 500.", "The undoped values hang on the overlap, and the coefficient above all on the assumption that electrons and holes have the same relaxation time."]}, "run_times": {"this_property": ["r²SCAN single point, 2 runs (16 atoms): 8 s (16 k-points) and 16 s (4×4×4 k-mesh) on 4 vCPUs (AMD EPYC).", "r²SCAN single point with band energies, 2 runs (16 atoms, 4×4×4 k-mesh): 12 s (bands at 2 k-points) and 21 s (bands at 20 k-points) on 4 vCPUs (AMD EPYC).", "r²SCAN+SOC single point with band energies, 4 runs (16 atoms, 4×4×4 k-mesh): from 18 s (bands at 8 k-points) to 42 s (bands at 36 k-points) on 16 vCPUs (AMD EPYC), summing to 2.2 min.", "BoltzTraP2, band interpolation and Boltzmann transport, 3 runs (16 atoms, 14 bands): from 11 s (102 irreducible k-points) to 30 s (82 irreducible k-points) on 4 vCPUs (Intel Xeon), summing to 52 s.", "BoltzTraP2, band interpolation and search for valleys (16 atoms, 14 bands, 82 irreducible k-points): 3 s on 4 vCPUs (AMD EPYC).", "Together these used 42 vCPU-minutes."]}}